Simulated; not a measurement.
{"formula": "RbPbMn2I8", "space_group": "P-3", "property": "plasma frequency and Fermi velocity", "method": {"name": "r²SCAN+U+rVV10 (U = 1.7 eV on Mn)", "program": "The DFT code and BoltzTraP2 26.3.1", "known_error": "In our tests on 28 metals, its plasma frequencies missed the measured ones by 13% in the median and were mostly too high, most of all in the magnets Fe and FeSn, at 1.7 and 2.6 times the measured."}, "notes": ["BoltzTraP2 interpolated the bands from 512 irreducible k-points. The sums over the Fermi surface are at 300 K, without spin–orbit coupling. The plasma frequency is Drude's, unscreened. All electrons are taken to have one mean free path λ, which isn't calculated. Correlations that make electrons heavier are left out.", "These figures depend on the U, and this method can leave a real Mott insulator metallic.", "These are the figures of the magnetic order that is given, and can change much with that order.", "The remaining notes are on the crystal's structure and ground state.", "r²SCAN+U+rVV10 can choose the wrong magnetic order, or give one to a crystal that really has none."], "caution": "The crystal's structure or ground state is in some doubt; see the notes after the results.", "structure": {"cell": {"a": 7.427, "c": 10.471}, "sites": [["Rb", "1a", 0, 0, 0], ["Pb", "1b", 0, 0, 0.5], ["Mn", "2d", "1/3", "2/3", 0.2482], ["I", "2d", "1/3", "2/3", -0.0061], ["I", "6g", 0.0238, 0.3466, 0.6827]], "relaxed_in": "r²SCAN+U+rVV10 (U = 1.7 eV on Mn)", "starting_structure": "a calculated one from the Alexandria database"}, "values": {"plasma_frequency_eV": 0.52, "rms_fermi_velocity_1e5_m_per_s": 1.05, "resistivity_times_mean_free_path_1e-16_ohm_m2": 213, "lowest_plasma_frequency_eV": 0.46, "highest_plasma_frequency_eV": 0.63, "resistivity_times_mean_free_path_along_best_axis_1e-16_ohm_m2": 164, "resistivity_times_mean_free_path_along_worst_axis_1e-16_ohm_m2": 250, "spin_polarisation_of_current_percent": 100}, "ground_state": {"method": "r²SCAN+U+rVV10", "program": "dft", "energy_above_hull_meV_per_atom": 106, "magnetic_order": "ferromagnetic"}, "notes_on_the_results": {"notes": ["The plasma frequency is 0.46 eV in the ab plane and 0.63 along c, with a root mean square of 0.52.", "The resistivity times λ is 250 × 10⁻¹⁶ Ω m² in the ab plane and 164 along c, with a harmonic mean of 213.", "The mean plasma frequency is 0.52 eV for the majority spin and 0.00 eV for the minority spin, which add in squares. In these sums the two spins have 0.39 and 0.00 states per eV and atom. With one relaxation time, the current's spin polarisation is 100%, in favour of the majority spin.", "The remaining notes are on the crystal's structure and ground state.", "The crystal comes out as a metal with its U, which suits insulators: a U favours moments, and an order of charges or orbitals that would open a gap can be missed."]}, "run_times": {"this_property": ["r²SCAN+U+rVV10 single point with band energies, 7 runs (12 atoms, 192 k-points, spin-polarised): from 30 s (bands at 38 k-points) to 2.8 min (bands at 320 k-points) on 16 vCPUs (Intel Xeon), summing to 12 min.", "BoltzTraP2, band interpolation and Boltzmann transport, 4 runs (12 atoms): from 3 s (11 bands, 38 irreducible k-points) to 3 s (11 bands, 512 irreducible k-points) on 4 vCPUs (AMD EPYC), summing to 12 s.", "Together these used 3.2 vCPU-hours."]}}